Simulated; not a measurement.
{"step": "NH3* + Br* → NH2* + HBr*", "face": "TaSi₂(10-12)", "about": "Part of a network of reactions for the thermal atomic layer deposition of TaSi2 on itself. The slab was cut from the crystal at rev-vdW-DF2's lattice (a = 4.800, c = 6.586 Å), and is 7.6 Å thick, with its lowest 52% of atoms held and Si outermost. In rev-vdW-DF2 it had the lowest surface energy of 24 endings of 6 low-index faces that aren't polar, each in its smallest cell, at chemical potentials midway between those of the film's equilibria with its two neighbouring solids. In rev-vdW-DF2's tests of this slab with Cl, CO and an adatom, a finer k-mesh than the energies' moved an energy of adsorption by up to 0.009 eV (0.6%), a wider cell (where the site was the same) by 0.01 eV (0.7%), and more held layers by 0.06 eV (3.8%), where the percentages are of those energies' mean size.", "method": "Plane-wave PAW DFT in our DFT code. rev-vdW-DF2 made the structures and vibrations, from starts that learned potentials proposed, and r²SCAN+rVV10, optB88-vdW and RPBE are single points on those structures. optB88-vdW is close kin to rev-vdW-DF2, so their agreement shows little, and RPBE has no dispersion, so it binds large fragments too weakly. A star marks what is adsorbed. Each fragment is alone in its cell on a clean face, where a film that grows is crowded and rough. Energies are electronic, with no zero-point energy unless they say so. The slab is Ta27Si60, with its lowest 45 atoms held, in a cell of 1.53 nm² by 25 Å, with a dipole correction. Its k-mesh is 2×2 shifted for structures and 3×3 shifted for energies, which are extrapolated from a Gaussian smearing of 0.2 eV. Each energy had a search for lower electronic states. rev-vdW-DF2's also tested for a magnet, and the other methods have spin only where it found one. Wavenumbers are with the slab held still, so by the reduced mass the stretch of a bond to one of its atoms is too low, by up to about half where that atom is much the lighter. Reactants and products are each at their lowest found, and apart, from runs that aren't among those timed here. Atoms count as bonded within 1.22 times the sum of their covalent radii plus 0.1 Å, and hollows of different stacking aren't told apart.", "search": "The learned potential PET-MAD began 18 scans and 40 guesses with the bonds half made, and refined the lowest, which it also tried at 24 other places. Another learned potential climbed from 32 copies of the lowest tops. DFT tried 4 of the lowest paths, and a lower one may exist. Moves between sites and conformers are taken to be faster than the step. One calculator jumped between all these structures, which is the likely cause of any warning on its trajectory's energy.", "known_errors": ["Against 15 barriers of small molecules on Ru, Rh, Ir and NiAl, derived from measurements (three are those of functionals that match molecular beams, one of them RPBE), the mean absolute error was 0.41 eV (46% of the mean size) in rev-vdW-DF2, 0.50 (55%) in r²SCAN+rVV10, 0.35 (39%) in optB88-vdW and 0.16 (18%) in RPBE. On average rev-vdW-DF2 put the 7 from the gas 0.56 eV (77%) too low, the 5 splittings on the surface 0.29 eV (31%) too low and the 3 recombinations 0.28 eV (22%) too high. In rev-vdW-DF2, 29 differences between them of over 0.2 eV (0.87 on average) were 58% off, and 86% had the right sign. So rev-vdW-DF2 missed our pass mark (0.2 eV and 25%, with differences under 50% off and 85% right in sign). RPBE met it. Trends between faces are barely tested. No measured case had a halogen, a precursor or a large ligand, or was on Mo or a silicide.", "A random 162 steps were searched again on PET-MAD alone, about three times as hard and from another seed. In rev-vdW-DF2 its top was over 0.1 eV lower (about 14% of a typical barrier) in 24, and that much higher in 11. Only 10 of the lower ones were converged saddles that lead to the products, and those were at most 0.5 eV lower.", "As a test of the program alone, VASP made r²SCAN+rVV10 single points on the same structures for 1099 steps of smaller fragments without spin. Its barriers differed from our DFT code's by a mean 0.004 eV (0.6% of their mean size), and by at most 0.03."], "outcome": "The top is a saddle that was converged on DFT's forces, with a negative curvature along its mode. DFT relaxations from its two sides gave the structures before and after it. Those could stop at 0.05 eV/Å, so either may be a shelf and no true minimum.", "top_above_the_reactants_eV": {"rev-vdW-DF2": 1.4, "r²SCAN+rVV10": 1.5, "optB88-vdW": 1.34, "RPBE": 1.32, "range": "0.18 eV, 13% of their mean size (0.16 eV without RPBE)"}, "reaction_energy_eV": {"rev-vdW-DF2": 0.86, "r²SCAN+rVV10": 0.93, "optB88-vdW": 0.81, "RPBE": 0.77, "range": "0.16 eV, 19% of their mean size (0.12 eV without RPBE)", "signs": "agree"}, "rates": {"about": "By transition-state theory, at kT/h over the highest in free energy of the top and the two sides, with no tunnelling, diffusion or count of equivalent paths. Where two fragments meet, a constant is per site, and is to be multiplied by both coverages. The adsorbate's atoms vibrate harmonically on a rigid slab, with imaginary modes and those under 50 cm⁻¹ raised to that, which understates the entropy of what is loosely bound.", "°C": [200, 300, 400], "forward": {"rev-vdW-DF2_zero_point_change_to_the_top_eV": -0.18, "rev-vdW-DF2_prefactor_over_the_top_at_300_°C_per_s": "1.2e+13", "log10_rate_constant_per_s": {"rev-vdW-DF2": [0.1, 2.4, 4.0], "r²SCAN+rVV10": [-1.0, 1.5, 3.2], "optB88-vdW": [0.7, 2.9, 4.4], "RPBE": [0.9, 3.1, 4.6], "range": [1.9, 1.6, 1.4], "range_without_RPBE": [1.7, 1.4, 1.2]}}, "backward": {"rev-vdW-DF2_zero_point_change_to_the_top_eV": -0.03, "rev-vdW-DF2_prefactor_over_the_top_at_300_°C_per_s": "3.9e+12", "log10_rate_constant_per_s": {"rev-vdW-DF2": [7.1, 8.1, 8.7], "r²SCAN+rVV10": [6.8, 7.8, 8.5], "optB88-vdW": [7.2, 8.1, 8.8], "RPBE": [7.0, 8.0, 8.7], "range": [0.4, 0.3, 0.3], "range_without_RPBE": [0.4, 0.3, 0.3]}}}, "in_rev-vdW-DF2": {"apart": {"NH3*": "N to 1 Ta", "Br*": "Br to 1 Si and 1 Ta", "HBr*": "no bond to the slab", "NH2*": "N to 1 Si and 1 Ta"}, "along_the_path": {"before": {"eV_against_the_top_on_the_structures_mesh": -1.12, "parting_N1–H2_Å": 1.04, "forming_H2–Br5_Å": 2.42, "bonded": "N to 1 Si; Br to 1 Si"}, "top": {"eV_against_the_top_on_the_structures_mesh": 0.0, "parting_N1–H2_Å": 1.74, "forming_H2–Br5_Å": 1.51, "bonded": "N to 1 Si"}, "after": {"eV_against_the_top_on_the_structures_mesh": -0.51, "parting_N1–H2_Å": 3.61, "forming_H2–Br5_Å": 1.46, "bonded": "N to 1 Si and 1 Ta"}}, "at_the_top": {"bonds_to_the_slab_Å": {"N1–Si(s)": [1.81]}, "own_bonds_Å": {"N1–H3": 1.02, "N1–H4": 1.03, "H2–Br5": 1.51}, "bader_charge_e": -0.73, "bader_charges_e": {"N1": -1.45, "H2": 0.24, "H3": 0.39, "H4": 0.39, "Br5": -0.3}, "work_function_eV": {"clean": 4.94, "with_it": 4.93}, "largest_move_of_a_slab_atom_Å": 0.15, "wavenumbers_cm-1": "208i 18 43 55 160 379 473 564 721 760 819 1472 1628 3315 3432", "structure_Å": "N1 0.00 0.00 1.08; H2 -0.32 1.42 2.02; H3 0.60 -0.56 1.69; H4 -0.97 -0.35 1.10; Br5 -0.67 2.70 2.76; Si(s) 0.68 0.72 -0.43"}}, "run_times": ["a search for a fragment's poses with the learned potential PET-MAD (91 atoms): 126 s on 16 vCPUs (AMD EPYC).", "a search for a step's saddles with the learned potential PET-MAD (92 atoms): 610 s on 16 vCPUs (Intel Xeon).", "rev-vdW-DF2 search for a saddle and its ends in our DFT code, with the learned potential PET-MAD choosing the steps, 2 runs (92 atoms): 874 to 926 s each on 16 vCPUs (AMD EPYC, Intel Xeon).", "rev-vdW-DF2 relaxation of a slab in our DFT code (87 atoms): 36 s on 16 vCPUs (AMD EPYC).", "rev-vdW-DF2 single point on a slab in our DFT code, with a search for lower electronic states, 3 runs (87 to 92 atoms): 24 to 328 s each on 16 vCPUs (AMD EPYC).", "r²SCAN+rVV10 single point on a slab in our DFT code, with a search for lower electronic states, 2 runs (87 to 92 atoms): 135 to 287 s each on 16 vCPUs (AMD EPYC, Intel Xeon).", "optB88-vdW single point on a slab in our DFT code, with a search for lower electronic states, 2 runs (87 to 92 atoms): 43 to 211 s each on 16 vCPUs (AMD EPYC, Intel Xeon).", "RPBE single point on a slab in our DFT code, with a search for lower electronic states, 2 runs (87 to 92 atoms): 48 to 51 s each on 16 vCPUs (AMD EPYC).", "searches for saddles and their ends with a learned potential, and not DFT (92 atoms): 13 s on one shared H100.", "rev-vdW-DF2 force constants of an adsorbate by finite differences in our DFT code (92 atoms): 2,469 s on 16 vCPUs (Intel Xeon)."]}